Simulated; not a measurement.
{"formula": "Na2BO2(OH)", "space_group": "Pnma", "property": "refractive index and optical absorption", "method": {"name": "r²SCAN by independent particles, moved to HSE06's gap, without excitons, local fields, phonons or spin–orbit coupling", "program": "dft", "known_error": "In our tests on 54 crystals with direct gaps over 1.2 eV, it missed the refractive index measured below the gap by 3% on average, while Abbe numbers were about a quarter too high, and absorption near the edge was often only half the measured."}, "notes": ["The remaining notes are on the crystal's structure and ground state.", "The gap in r²SCAN is typically 20 to 30% too narrow, by our tests."], "structure": {"cell": {"a": 8.583, "b": 3.459, "c": 9.826}, "sites": [["Na", "4c", 0.0704, 0.25, 0.1038], ["Na", "4c", 0.1732, 0.25, 0.4457], ["H", "4c", 0.4018, 0.25, 0.7713], ["B", "4c", 0.1366, 0.25, 0.7403], ["O", "4c", 0.1286, 0.25, 0.8782], ["O", "4c", 0.2698, 0.25, 0.6664], ["O", "4c", 0.4943, 0.25, 0.8373]], "relaxed_in": "r²SCAN", "starting_structure": "a measured one from the Crystallography Open Database"}, "values": {"refractive_index_at_long_wavelengths": 1.51, "electronic_permittivity": 2.28, "refractive_index_at_589_nm": 1.52, "refractive_index_at_589_nm_by_polarisation": {"along a": 1.54, "along b": 1.47, "along c": 1.55}, "birefringence_at_long_wavelengths": 0.079, "birefringence_at_589_nm": 0.082, "abbe_number": 67, "onset_of_direct_absorption_at_1_per_μm_eV": 6.42, "onset_above_band_gap_eV": 0.69, "onset_of_direct_absorption_at_10_per_μm_eV": 7.61, "direct_absorption_at_589_nm_per_μm": 0, "efficiency_of_an_ideal_solar_cell_0.5_μm_thick_by_direct_absorption_percent": 0.0}, "ground_state": {"method": "r²SCAN", "program": "dft", "energy_above_hull_meV_per_atom": 0, "magnetic_order": "none"}, "notes_on_the_results": {"notes": ["Every transition is moved up by 1.13 eV, which makes the least direct gap 5.73 eV, as in HSE06. That is also its band gap.", "The transition across r²SCAN's least direct gap, at Γ, is weak: its Kane energy 2|p|²/m is 0.08 eV, as a mean over polarisations (0.23 along a, 0.00 along b and 0.00 along c). The first transition at that point whose mean Kane energy is 1 eV or more lies 0.67 eV higher.", "Direct absorption that is under 1 per μm, but can still matter in a thick piece, begins at the least direct gap of 5.73 eV.", "Some polarisation reaches 1 per μm at 6.38 eV, and at 6.87 eV all of them do, a spread of 0.49 eV. By axis, it is first reached at 6.38 eV along a, 6.87 eV along b and 6.51 eV along c.", "Up to 13 eV, the mean ε₂, smoothed, has peaks of 2.7 at 9.8 eV and 2.9 at 10.3 eV.", "The onsets share the error of HSE06's gap. In our tests on crystals other than halides to which it gave 4 to 6 eV, HSE06 missed 14 measured band gaps by 0.4 eV on average, nearly always too narrow, and 28 edges of absorption by as much, either way."]}, "run_times": {"this_property": ["HSE06 single point with band energies (28 atoms, 24 k-points, bands at 4 k-points): 19 s on 16 vCPUs (AMD EPYC).", "r²SCAN single point with independent-particle optics, 2 runs (28 atoms, 72 k-points): 22 s (1 k-point for the optics, 47 empty bands) and 8.0 min (70 empty bands) on 4 vCPUs (AMD EPYC).", "Together these used 38 vCPU-minutes."]}}